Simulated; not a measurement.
{"film": "amorphous In–Ge oxide (In:Ge = 5:1)", "defect": "one added H", "series": "Added H atoms in amorphous In–Ge oxide (In:Ge = 5:1), from site to site", "method": "Plane-wave PAW DFT in our DFT code, at the one k-point (¼, ¼, ¼) and at the film's own fixed lattice. r²SCAN found the structures, with the middle of a smooth cutoff at 330 eV in the searches and then at 540 eV. HSE06, DD-PBE0 and HISS are single points at those structures, at 510 eV. DD-PBE0 has 1/ε∞ = 0.26 of exact exchange, by the film's calculated ε∞, and HISS is a double range-separated hybrid. An even number of electrons was relaxed without spin, and then tested for a lower magnetic state in r²SCAN, but in the hybrids only at saddles with a narrow gap. \"HSE06, relaxed\" is no single point, but has each structure converged again in HSE06. At each charge DFT relaxed starting structures about the site, and for a full shell that stayed there a learned potential proposed more. The lowest form at the site was taken, which needn't be the lowest in the cell. Where hops were searched, it then settled, step by step, into any lower minimum that it reaches with its electrons kept, either over less than 0.2 eV or, if that minimum is no hop away, by a way no higher than its lowest hop. Values are for the settled form unless they say otherwise. H was searched throughout one sphere, of radius 3.5 Å about an O, so its forms lie at different places. At +1 it's a hydroxyl. At −1 it was searched as H⁻ on metal, and separately as a hydroxyl beside two electrons that metals trap within 4.2 Å of the H, and a level takes the lower of those in each method unless it says otherwise. That second search mostly began by drawing two metals together as the O between them made way, or by making room for a lone pair on any Sn, Sb or Ge. It had no learned potential, hops or settling, so how fast its form arises is unknown, and charge 0 wasn't started from it. A hop moves an O or H by over 1.5 Å to another site, or changes what an H is bonded to. It keeps any trapped electrons at every minimum and saddle on its way, and in r²SCAN has a barrier back of at least 0.15 eV. Its barrier is r²SCAN's highest saddle over the start, with no zero-point energy or correction for images. Where it has several, those within 0.1 eV of that one were tested too, and some lower ones, as where its prefactor is large. Its rate adds the waiting time over any of them that lengthens the wait by a quarter or more in some method. An untested one may still be the slowest. A rate is along that one way, and counts no time in any minimum but the start. A hop's end may fall further. A single hop may be undone, so these aren't the activation energies of diffusion. Climbing-image nudged elastic bands (NEBs) ran towards the likeliest neighbouring minima. A saddle was sought at each hump, and any that converged was relaxed down both sides, until saddles, or NEBs with no hump, joined the two ends, or a few rounds had run. The lowest hops found are given, with each sort of end in turn. Rates are from harmonic transition-state theory with quantum modes and no thermal expansion, times Skodje and Truhlar's tunnelling factor for a parabolic barrier. A prefactor is one saddle's rate divided by exp(−barrier/kT), so it includes the zero-point energy, which the barrier leaves out. Every method's rate has r²SCAN's prefactor, in which any other mode within 15 cm⁻¹ of zero counts as 15. The modes are the whole cell's, at the lower cutoff. Structures and charges are r²SCAN's. A metal counts as bonded to O and to H within 2.65 and 2.45 Å for In and 2.35 and 2.1 Å for Ge. A bond to O is broken or made if it passes that by 0.15 Å on both sides. Coordinates are in Å from the O, the vacant site, the H or the middle of two H.", "film's_making": "The film is modelled by 6 cubic and periodic cells of 155 atoms, with no surface and no hydrogen of their own. They're fully oxidised (In at +3, Ge at +4), so no cation dopes them, and they have no carriers. A learned potential cooled each from a melt, at 30 K/ps from 1,900 to 700 K, at no pressure. Its cations began mixed at random, and cells so small can't show whether they would separate. 1 more of this film's cells was dropped for beginning to crystallise. r²SCAN relaxed the cells to zero pressure, though a cube keeps a shear stress, mostly of 1 to 2 GPa, and aged them: it put a vacancy (neutral, and +2) or a proton at each O, or a hydride beside each metal atom, relaxed, undid that and relaxed again, and kept forms that were over 0.04 eV lower with no O–O or metal–metal bond. A wider search can still find lower ones. A sputtered or ALD film isn't made so, and its structure may differ.", "known_errors": "A random sample of defects was repeated, across some tens of amorphous oxides of In or Sn with various other cations. At the same structures, 55 r²SCAN barriers differed in VASP by 0.04 eV (root mean square; 5% of their mean). Against the RPA at the same structures, 227 barriers differed by 14% of their mean in r²SCAN, 8% in HSE06, 7% in DD-PBE0 and 18% in HISS (root mean squares). On average r²SCAN's were 7% lower, and HISS's 7% higher. The following tests are of the same methods in amorphous In–Ga–Zn oxides, and not in this film. At 34 sites r²SCAN's search was repeated with twice the effort and another seed. Of their 50 lowest barriers, 37 stayed within 0.05 eV. The rest moved by a median of 24%, and three several-fold, mostly as the defect began in another form. At the full cutoff and with opposite finite differences, 12 hops' r²SCAN prefactors moved by 0.08 of a decade (root mean square; 20%), but the harmonic approximation itself wasn't tested. Converged again in cells eight times as large, in r²SCAN at the lower cutoff, 61 barriers moved by 0.10 eV (root mean square; 12% of their mean), and most where the defect rearranges the film widely. Nine more had saddles whose filled level lay over r²SCAN's conduction edge or within 0.3 eV of it, and at least four of those ionised. Even with their electrons kept at the defect, the nine fell by 25% on average (17% in HSE06 at those structures), and two by over 75%. ", "lab_check": "Nothing that this method gives for defects in this film has been checked against measurements. Against six measured amorphous oxides with Sn or Mg, HSE06's gaps were on average 31% too narrow, and HISS's and DD-PBE0's 12 and 15% off (root mean squares). What follows is of the same method in oxides of In, Ga and Zn alone. We found no measurement of single hops in a film, or of H⁻'s, so only H⁺'s long-range diffusion was tested. For H⁺ in crystalline In₂O₃, HSE06's diffusivity at 450 °C was 6 times the measured one, within our bar of 30 times, but its activation energy was 44% (0.21 eV) too high, which misses our bar of 25%. In amorphous InGaZnO₄, HSE06's diffusivity (a geometric mean of eight cells) was off from four measured ones by a factor of 12 (from the logarithms' root mean square), within the bar of 30, being about 12 times too low at 100 °C and 19 times too high at 400. Its activation energy was 54% (0.44 eV) over the slope through those four, which misses the bar of 25%, and the other methods' were 46 to 68% over. The search was widened after the first comparison, in which HSE06 had a factor of 14 and 61%. The four are from one study, by way of a later paper's figure, of films rich in H whose ratio we took to be 1:1:1, and don't lie on one line: deuterium's slope up to 200 °C is 0.89 eV, and H's from 300 °C is 1.29. In crystalline ZnO, where we set no bar as measured slopes disagree, HSE06's diffusivity at 300 °C was about 85 times two measured ones, which traps may lower. Models of films' anneals and transistors' drift that were built on like calculations have missed their tests against measurements.", "cell": {"atoms": "In50 Ge10 O95", "side_Å": 12.67, "film's_density_g/cm³": 6.45}, "site": "cell 4, site 73, an O that was chosen at random, apart from its cell's others", "charges": [{"charge": "+1", "start": {"hydrogen_is": "a hydroxyl", "hydrogen": [{"nearest_O_Å": 0.977, "next_O_Å": 2.09, "between_those_O_Å": 2.72, "nearest_O's_metals": "In at 2.21 Å (6 O), In at 2.24 Å (6 O), In at 2.25 Å (6 O)", "Bader_charge_e": 0.61}]}, "search": "16 relaxations at neighbouring places, 36 NEBs and 37 saddles", "hops": [{"hop": "the proton moves to another O", "saddles_on_the_way": 2, "H_moves_Å": [1.53], "film's_change": {"furthest_move": "In by 0.52 Å", "move_over_0.5_Å": "1 In", "bonds_broken": "1 In–O"}, "saddle": {"its_unstable_mode_moves_most": "H", "hydrogen": [{"nearest_O_Å": 1.118, "next_O_Å": 1.37, "between_those_O_Å": 2.47, "nearest_O's_metals": "Ge at 1.80 Å (4 O), In at 2.27 Å (6 O)", "Bader_charge_e": 0.64}], "atoms_within_3.5_Å_of_the_moving_H_xyz": "H 0.00 0.00 0.00; O 0.14 -1.07 -0.28; O -0.46 1.26 0.29; In -2.26 0.20 0.47; O 1.88 0.19 1.36; O -1.10 -0.18 2.45; In 0.36 1.42 2.33; In 2.33 -1.48 0.09; Ge -0.31 -2.76 0.16; O 1.24 1.80 -2.13; In -0.17 2.88 -1.08; O -2.81 -0.46 -1.44", "imaginary_wavenumber_cm⁻¹": 425}, "end": {"hydrogen_is": "a hydroxyl", "hydrogen": [{"nearest_O_Å": 0.991, "next_O_Å": 1.74, "between_those_O_Å": 2.7, "nearest_O's_metals": "Ge at 1.81 Å (4 O), In at 2.26 Å (6 O)", "Bader_charge_e": 0.64}]}, "end_over_the_start_eV": {"r²SCAN": 0.79, "HSE06": 0.73, "DD-PBE0": 0.73, "HISS": 0.72, "HSE06, relaxed": 0.73}, "barrier_eV": {"r²SCAN": 1.09, "HSE06": 1.13, "DD-PBE0": 1.15, "HISS": 1.35, "HSE06, relaxed": 1.12}, "barrier's_range_across_methods": {"eV": 0.26, "percent_of_their_mean": 23}, "repeats": [{"method": "Exact exchange with RPA correlation in our DFT code, on r²SCAN's orbitals, with a screening cutoff of 200 eV and at the same k-point and structures. The program warns of so coarse a mesh, but in one InGaZnO₄ cell a 2×2×2 one moved a level and two barriers by under 0.01 eV (about 1% of a barrier).", "barrier_eV": 1.18}, {"method": "r²SCAN in VASP 6.6.1, with its usual PAW potentials (In_d, Ge_d, O and H), at 600 eV and at the same k-point and structures. Where a filled level lies within 0.5 eV of the conduction edge, the lower of a singlet and a triplet is taken. A charged cell's PBEsol start warns of BRMIX, as it begins from neutral atoms.", "barrier_eV": 1.02}], "zero-point_change_eV": -0.15, "other_saddles_that_slow_it": [{"over_r²SCAN's_highest_eV": {"r²SCAN": -0.01, "HSE06": -0.04, "DD-PBE0": -0.05, "HISS": -0.1}, "imaginary_wavenumber_cm⁻¹": 104, "zero-point_change_eV": -0.07, "prefactor_THz": {"100 °C": 120.0, "250 °C": 83.0, "400 °C": 69.0}}], "rates": {"100 °C": {"prefactor_THz": 1200.0, "log10_of_the_rate_per_second": {"r²SCAN": -0.5, "HSE06": -0.8, "DD-PBE0": -1.0, "HISS": -3.3, "HSE06, relaxed": -0.7}, "range_in_decades": 2.8, "H's_rate_over_D's": 1.5}, "250 °C": {"prefactor_THz": 380.0, "log10_of_the_rate_per_second": {"r²SCAN": 3.4, "HSE06": 3.2, "DD-PBE0": 3.1, "HISS": 1.4, "HSE06, relaxed": 3.3}, "range_in_decades": 2.0, "H's_rate_over_D's": 1.4}, "400 °C": {"prefactor_THz": 200.0, "log10_of_the_rate_per_second": {"r²SCAN": 5.6, "HSE06": 5.5, "DD-PBE0": 5.3, "HISS": 4.0, "HSE06, relaxed": 5.5}, "range_in_decades": 1.6, "H's_rate_over_D's": 1.4}}, "notes": ["Its rates, and H's over D's (in r²SCAN), count the other saddle given too, while the barrier and the prefactor beside them are those of r²SCAN's highest alone. A height over it is from single points at both saddles, as the search left them, with spin tested only at a narrow gap. Relaxed HSE06 takes HSE06's."]}, {"hop": "the proton moves to another O", "saddles_on_the_way": 2, "H_moves_Å": [0.88], "film's_change": {"furthest_move": "O by 0.91 Å", "move_over_0.5_Å": "4 O, 1 In and 1 Ge", "bonds_broken": "6 In–O", "bonds_made": "5 In–O and 1 Ge–O"}, "saddle": {"its_unstable_mode_moves_most": "H", "hydrogen": [{"nearest_O_Å": 1.138, "next_O_Å": 1.34, "between_those_O_Å": 2.46, "nearest_O's_metals": "Ge at 1.81 Å (4 O), In at 2.27 Å (6 O)", "Bader_charge_e": 0.64}], "atoms_within_3.5_Å_of_the_moving_H_xyz": "H 0.00 0.00 0.00; O 0.13 -1.09 -0.30; O -0.44 1.23 0.30; In -2.25 0.20 0.37; O 1.92 0.22 1.29; O -0.97 -0.30 2.52; In 0.40 1.36 2.34; In 2.34 -1.47 0.07; Ge -0.32 -2.82 -0.04; O 1.32 1.75 -2.08; In -0.12 2.85 -1.09; O -2.77 -0.41 -1.54", "imaginary_wavenumber_cm⁻¹": 578}, "end": {"hydrogen_is": "a hydroxyl", "hydrogen": [{"nearest_O_Å": 1.023, "next_O_Å": 1.61, "between_those_O_Å": 2.51, "nearest_O's_metals": "Ge at 1.87 Å (5 O), In at 2.18 Å (6 O), In at 2.39 Å (6 O)", "Bader_charge_e": 0.63}]}, "end_over_the_start_eV": {"r²SCAN": 0.86, "HSE06": 0.78, "DD-PBE0": 0.79, "HISS": 0.87, "HSE06, relaxed": 0.74}, "barrier_eV": {"r²SCAN": 1.28, "HSE06": 1.26, "DD-PBE0": 1.28, "HISS": 1.44, "HSE06, relaxed": 1.23}, "barrier's_range_across_methods": {"eV": 0.21, "percent_of_their_mean": 16}, "zero-point_change_eV": -0.15, "other_saddles_that_slow_it": [{"over_r²SCAN's_highest_eV": {"r²SCAN": -0.19, "HSE06": -0.14, "DD-PBE0": -0.13, "HISS": -0.09}, "imaginary_wavenumber_cm⁻¹": 425, "zero-point_change_eV": -0.15, "prefactor_THz": {"100 °C": 1200.0, "250 °C": 380.0, "400 °C": 200.0}}], "rates": {"100 °C": {"prefactor_THz": 5200.0, "log10_of_the_rate_per_second": {"r²SCAN": -1.5, "HSE06": -1.4, "DD-PBE0": -1.7, "HISS": -3.8, "HSE06, relaxed": -0.9}, "range_in_decades": 2.9, "H's_rate_over_D's": 3.8}, "250 °C": {"prefactor_THz": 1500.0, "log10_of_the_rate_per_second": {"r²SCAN": 2.8, "HSE06": 2.9, "DD-PBE0": 2.7, "HISS": 1.1, "HSE06, relaxed": 3.2}, "range_in_decades": 2.1, "H's_rate_over_D's": 2.6}, "400 °C": {"prefactor_THz": 800.0, "log10_of_the_rate_per_second": {"r²SCAN": 5.3, "HSE06": 5.3, "DD-PBE0": 5.1, "HISS": 3.9, "HSE06, relaxed": 5.5}, "range_in_decades": 1.7, "H's_rate_over_D's": 2.1}}, "notes": ["Its rates, and H's over D's (in r²SCAN), count the other saddle given too, while the barrier and the prefactor beside them are those of r²SCAN's highest alone. A height over it is from single points at both saddles, as the search left them, with spin tested only at a narrow gap. Relaxed HSE06 takes HSE06's."]}, {"hop": "the proton moves to another O", "saddles_on_the_way": 4, "at_the_highest": "H turns on its O", "H_moves_Å": [3.47], "film's_change": {"furthest_move": "O by 0.89 Å", "move_over_0.5_Å": "6 O, 3 In and 2 Ge", "bonds_broken": "9 In–O", "bonds_made": "6 In–O and 1 Ge–O"}, "saddle": {"its_unstable_mode_moves_most": "H", "hydrogen": [{"nearest_O_Å": 0.957, "next_O_Å": 2.38, "between_those_O_Å": 3.28, "nearest_O's_metals": "In at 2.11 Å (5 O), In at 2.14 Å (6 O)", "Bader_charge_e": 0.55}], "atoms_within_3.5_Å_of_the_moving_H_xyz": "H 0.00 0.00 0.00; O -0.50 -0.65 0.49; In 0.11 1.04 -2.01; O 1.12 2.07 -0.36; O -1.50 1.76 -0.86; In 0.77 -1.29 2.04; O -0.08 1.44 2.41; O 1.36 -0.53 -2.42; In -1.73 -2.28 -0.18; In -1.49 2.26 1.17; O 2.06 -2.06 0.59; O -3.16 -0.50 -0.35; O 2.74 -0.26 2.10", "imaginary_wavenumber_cm⁻¹": 508}, "end": {"hydrogen_is": "a hydroxyl", "hydrogen": [{"nearest_O_Å": 0.983, "next_O_Å": 2.01, "between_those_O_Å": 2.98, "nearest_O's_metals": "Ge at 1.81 Å (4 O), In at 2.32 Å (6 O), In at 2.45 Å (6 O)", "Bader_charge_e": 0.63}]}, "end_over_the_start_eV": {"r²SCAN": 1.04, "HSE06": 0.98, "DD-PBE0": 0.99, "HISS": 1.07, "HSE06, relaxed": 0.96}, "barrier_eV": {"r²SCAN": 1.42, "HSE06": 1.25, "DD-PBE0": 1.25, "HISS": 1.17, "HSE06, relaxed": 1.22}, "barrier's_range_across_methods": {"eV": 0.24, "percent_of_their_mean": 19}, "zero-point_change_eV": -0.01, "other_saddles_that_slow_it": [{"over_r²SCAN's_highest_eV": {"r²SCAN": -0.14, "HSE06": 0.01, "DD-PBE0": 0.04, "HISS": 0.26}, "imaginary_wavenumber_cm⁻¹": 578, "zero-point_change_eV": -0.15, "prefactor_THz": {"100 °C": 5200.0, "250 °C": 1500.0, "400 °C": 800.0}}, {"over_r²SCAN's_highest_eV": {"r²SCAN": -0.33, "HSE06": -0.12, "DD-PBE0": -0.09, "HISS": 0.17}, "imaginary_wavenumber_cm⁻¹": 425, "zero-point_change_eV": -0.15, "prefactor_THz": {"100 °C": 1200.0, "250 °C": 380.0, "400 °C": 200.0}}], "rates": {"100 °C": {"prefactor_THz": 140.0, "log10_of_the_rate_per_second": {"r²SCAN": -5.0, "HSE06": -2.7, "DD-PBE0": -2.7, "HISS": -3.8, "HSE06, relaxed": -2.3}, "range_in_decades": 2.6, "H's_rate_over_D's": 1.7}, "250 °C": {"prefactor_THz": 140.0, "log10_of_the_rate_per_second": {"r²SCAN": 0.5, "HSE06": 2.1, "DD-PBE0": 2.1, "HISS": 1.2, "HSE06, relaxed": 2.3}, "range_in_decades": 1.8, "H's_rate_over_D's": 1.5}, "400 °C": {"prefactor_THz": 140.0, "log10_of_the_rate_per_second": {"r²SCAN": 3.5, "HSE06": 4.7, "DD-PBE0": 4.7, "HISS": 3.9, "HSE06, relaxed": 4.9}, "range_in_decades": 1.4, "H's_rate_over_D's": 1.4}}, "notes": ["Its rates, and H's over D's (in r²SCAN), count the other saddles given too, while the barrier and the prefactor beside them are those of r²SCAN's highest alone. A height over it is from single points at both saddles, as the search left them, with spin tested only at a narrow gap. Relaxed HSE06 takes HSE06's."]}]}, {"charge": "−1", "start": {"hydrogen_is": "H on metal", "hydrogen": [{"nearest_O_Å": 2.722, "its_metals": "In at 1.89 Å (5 O), In at 2.00 Å (4 O)", "Bader_charge_e": -0.46}]}, "search": "42 relaxations at neighbouring places, 13 NEBs and 18 saddles", "ionising": "It can give electrons to the conduction band, as it becomes a hydroxyl. In r²SCAN the lowest such way found has its top 1.28 eV over the start. That is only an upper bound, and has no rate, since the band lies well over its true edge at this k-point.", "hops": [{"hop": "from H on metal to a hydroxyl", "saddles_on_the_way": 1, "H_moves_Å": [2.13], "film's_change": {"furthest_move": "In by 0.62 Å", "move_over_0.5_Å": "1 In", "bonds_broken": "3 In–O", "bonds_made": "1 In–O"}, "saddle": {"its_unstable_mode_moves_most": "H", "hydrogen": [{"nearest_O_Å": 1.53, "its_metals": "In at 1.95 Å (3 O), In at 2.19 Å (4 O)", "Bader_charge_e": -0.19}], "atoms_within_3.5_Å_of_the_moving_H_xyz": "H 0.00 0.00 0.00; O -0.05 1.21 -0.93; In 0.17 -1.76 -0.83; In -1.18 0.58 1.76; In 2.59 -0.44 0.89; O -2.69 0.63 0.28; O 0.15 -0.89 -2.68; O 2.41 1.73 0.60; O 2.31 -1.89 -0.52; In -2.04 1.67 -1.49; In 1.08 3.06 -0.48; In 0.71 1.14 -2.99; O 0.16 1.82 2.72; O -0.71 3.31 0.66", "imaginary_wavenumber_cm⁻¹": 1197}, "end": {"hydrogen_is": "a hydroxyl", "hydrogen": [{"nearest_O_Å": 0.975, "next_O_Å": 2.54, "between_those_O_Å": 2.71, "nearest_O's_metals": "In at 2.17 Å (5 O), In at 2.19 Å (6 O), In at 2.25 Å (5 O)", "Bader_charge_e": 0.49}], "trapped_electrons": {"of_the_highest_filled_level": "In with 3 O has 19% (and gains 0.71 e), In with 4 O has 9% (and gains 0.35 e)", "closest_of_those_metals": "In–In at 3.55 Å, against 3.88 in the perfect film"}}, "end_over_the_start_eV": {"r²SCAN": -0.15, "HSE06": -0.23, "DD-PBE0": -0.22, "HISS": -0.16, "HSE06, relaxed": -0.23}, "barrier_eV": {"r²SCAN": 0.88, "HSE06": 0.89, "DD-PBE0": 0.91, "HISS": 1.02, "HSE06, relaxed": 0.9}, "barrier's_range_across_methods": {"eV": 0.15, "percent_of_their_mean": 16}, "repeats": [{"method": "Exact exchange with RPA correlation in our DFT code, on r²SCAN's orbitals, with a screening cutoff of 200 eV and at the same k-point and structures. The program warns of so coarse a mesh, but in one InGaZnO₄ cell a 2×2×2 one moved a level and two barriers by under 0.01 eV (about 1% of a barrier).", "barrier_eV": 0.99}, {"method": "r²SCAN in VASP 6.6.1, with its usual PAW potentials (In_d, Ge_d, O and H), at 600 eV and at the same k-point and structures. Where a filled level lies within 0.5 eV of the conduction edge, the lower of a singlet and a triplet is taken. A charged cell's PBEsol start warns of BRMIX, as it begins from neutral atoms.", "barrier_eV": 0.88}], "zero-point_change_eV": -0.05, "rates": {"100 °C": {"prefactor_THz": 150.0, "log10_of_the_rate_per_second": {"r²SCAN": 2.3, "HSE06": 2.1, "DD-PBE0": 1.9, "HISS": 0.3, "HSE06, relaxed": 2.0}, "range_in_decades": 2.0, "H's_rate_over_D's": 3.2}, "250 °C": {"prefactor_THz": 63.0, "log10_of_the_rate_per_second": {"r²SCAN": 5.4, "HSE06": 5.2, "DD-PBE0": 5.0, "HISS": 3.9, "HSE06, relaxed": 5.1}, "range_in_decades": 1.4, "H's_rate_over_D's": 2.0}, "400 °C": {"prefactor_THz": 46.0, "log10_of_the_rate_per_second": {"r²SCAN": 7.1, "HSE06": 7.0, "DD-PBE0": 6.8, "HISS": 6.0, "HSE06, relaxed": 6.9}, "range_in_decades": 1.1, "H's_rate_over_D's": 1.7}}}]}], "note_on_the_runs": "A run of rough relaxations has up to four, with the time of all and the steps of the longest.", "run_times": ["rough r²SCAN relaxations of a search, in our DFT code, 16 runs (156 atoms): 193 to 1,292 s each on 4 vCPUs (AMD EPYC, Intel Xeon).", "rough r²SCAN bands, with their saddles and descents, in our DFT code, 49 runs (156 atoms): 187 to 6,217 s each on 4 vCPUs (AMD EPYC, Intel Xeon).", "r²SCAN saddle search and single point, in our DFT code, 5 runs (156 atoms): 268 to 1,423 s each on 8 vCPUs (Intel Xeon).", "single points in HSE06, DD-PBE0, HISS, with the search for lower states, in our DFT code, 8 runs (156 atoms): 40 to 47 s each on one H100.", "HSE06 saddle search and single point, in our DFT code, 4 runs (156 atoms): 27 to 38 s each on one H100.", "r²SCAN relaxation and single point, in our DFT code, 4 runs (156 atoms): 193 to 541 s each on 8 vCPUs (AMD EPYC, Intel Xeon).", "HSE06 relaxation and single point, in our DFT code, 4 runs (156 atoms): 23 to 30 s each on one H100.", "the whole cell's rough r²SCAN force constants, by finite differences, in our DFT code, 7 runs (156 atoms): 152 to 240 s each on one H100.", "single point with r²SCAN, then the RPA, in our DFT code, 4 runs (156 atoms): 76 to 80 s each on one H100.", "single points in r²SCAN, HSE06, DD-PBE0, HISS, with the search for lower states, in our DFT code, 4 runs (156 atoms): 37 to 69 s each on one H100."]}